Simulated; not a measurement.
{"formula": "CaTiO3", "space_group": "Pm-3m", "property": "a structure, formation energy and energy above competing phases from up to four learned potentials", "method": {"name": "a look by learned potentials, starting from the crystal as relaxed in r²SCAN", "program": "UPET 0.3.1; MACE 0.3.16; ASE 3.30", "run_in": "the learned potential PET-MAD", "as_run": ["Learned potentials relaxed the crystal again, with its symmetry kept, so the structure and all values here come from their relaxations and not from DFT's. They give no moments and no gap. This is PET-MAD's structure."], "in_general": "Up to four learned potentials, and not DFT, relax the crystal, its elements and its likeliest competing phases: PET-MAD 1.6 and PET-OMATPES, which learned r²SCAN, and PET-OMat and MACE-MPA-0, which learned PBE. The first that suits it gives the values. None has dispersion or tells magnetic orders apart. For nine in ten dense, nonmagnetic crystals, volume was within 1% of r²SCAN's, and energy above competing phases within 25 meV per atom. ASE relaxes each structure, and our own scripts compare their energies. A gas is taken as a solid, with a fixed correction to r²SCAN's gas in the potentials that learned that functional."}, "notes": ["potential | learned from | space group | volume (Å³ per atom) | formation energy (eV per atom) | height above the lowest mixture (meV per atom) | height above the formula's lowest other listed structure (meV per atom)", "Fixed settings of the potentials' relaxations of a crystal and its competing phases, unless a run says otherwise: BFGS moves the atoms and the cell together, in steps of up to 0.15 Å, until the forces are under 0.003 eV/Å or ten energies in a row lie within 0.04 meV per atom. It stops after 300 steps, or fewer in a cell of over 20 atoms, and has then settled only if its energy moved by under 2 meV per atom in the last fifth of those steps."], "values": {"volume_in_a_learned_potential_at_its_own_relaxed_structure_in_Å³_per_atom": 11.42, "formation_energy_in_a_learned_potential_at_its_own_relaxed_structures_in_eV_per_atom": -3.397, "energy_above_competing_phases_in_a_learned_potential_at_its_own_relaxed_structures_in_meV_per_atom": 69}, "structure": {"cell": {"a": 3.852}, "sites": [["Ca", "1a", 0, 0, 0], ["Ti", "1b", 0.5, 0.5, 0.5], ["O", "3c", 0, 0.5, 0.5]], "relaxed_in": "r²SCAN", "starting_structure": "a calculated one from the Materials Project"}, "notes_on_the_results": {"notes": ["Learned potentials relaxed the crystal again, with its symmetry kept, so the structure and all values here come from their relaxations and not from DFT's. They give no moments and no gap. This is PET-MAD's structure.", "Relaxed CaTiO₃: space group Pm-3m, 5 atoms in the primitive cell, 11.42 Å³ per atom, 3.95 g/cm³", "{\"group\": \"Pm-3m\", \"cell\": {\"a\": 3.85}, \"sites\": [[\"Ca\", \"1a\", 0, 0, 0], [\"Ti\", \"1b\", 0.5, 0.5, 0.5], [\"O\", \"3c\", 0, 0.5, 0.5]]}", "Neighbours: Ca has 12 O at 2.72 Å [CaO₁₂ cuboctahedron]. Ti has 6 O at 1.93 Å [TiO₆ octahedron]. O has 2 Ti at 1.93 Å (180° apart) and 4 Ca at 2.72 Å. The shortest Ca–Ti distance is 3.33 Å, Ca–Ca 3.85 Å and Ti–Ti 3.85 Å.", "PET-MAD | r²SCAN | Pm-3m | 11.42 | −3.397 | 34 | 69", "PET-OMATPES | r²SCAN | Pm-3m | 11.49 | −3.356 | 32 | 65", "PET-OMat | PBE | Pm-3m | 11.76 | −3.071 | 60 | 66", "MACE-MPA-0 | PBE | Pm-3m | 11.76 | −3.019 | 60 | 66", "Each potential's energies are on its own scale. It relaxed the elements too, and the listed phases that were likeliest to compete: 6 compounds of other formulas and 3 other structures of this formula. In PET-MAD the energy above these competing phases is 69 meV per atom, which is the height above the lowest other listed structure.", "In PET-MAD and PET-OMATPES, the lowest mixture is 57% Ca₄Ti₃O₁₀ (from the Materials Project, space group Pbca) and 43% Ca₂Ti₃O₈ (from the Materials Project, space group C2/m), by atoms. In PET-OMat and MACE-MPA-0, it is 65% Ca₂Ti₃O₈ (from the Materials Project, space group C2/m) and 35% Ca₂TiO₄ (structure by analogy, space group Pnma), by atoms. In each potential, the formula's lowest other listed structure is CaTiO₃ (from the Materials Project, space group Pnma).", "Relaxing the crystal took 2 steps in PET-MAD, 2 steps in PET-OMATPES (from PET-MAD's result), 3 steps in PET-OMat and 3 steps in MACE-MPA-0."], "on_the_method": {"caveats": ["At room temperature the crystal is orthorhombic, so a measurement may be of that form and not of this one."]}}, "run_times": {"this_calculation": ["The learned potentials MACE-MPA-0, PET-MAD, PET-OMat and PET-OMATPES, relaxation in each, 14 runs: from 12 s (5 atoms) to 48 s (8 atoms) on 4 vCPUs (AMD EPYC), summing to 7.9 min."]}}